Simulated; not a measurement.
{"formula": "Ge4Se3S", "space_group": "P-1", "property": "lattice thermal conductivity", "of": {"temperature_K": 300}, "method": {"name": "the phonons' Boltzmann equation with three-phonon, four-phonon and isotope scattering, and wave-like tunnelling between branches, on forces from r²SCAN+rVV10", "program": "The DFT code, phono3py 4.13 and FourPhonon 1.3, with our own scripts for the force constants", "known_error": "In our test of r²SCAN+rVV10 near 300 K on 14 crystals of layers or chains, and none of molecules, it was typically a factor of 1.4 from the measured value, and mostly too high."}, "notes": ["The conductivity is the ordered model's. Scattering by disorder is left out, so the disordered alloy's may be several times lower, above all where it mixes unlike masses.", "The conductivity is a mean over directions, for the perfect lattice as it is at 0 K, whether or not that survives to this temperature.", "The force constants were fitted to the forces in 142 randomly displaced supercells, with Born charges found by perturbation theory with r²SCAN.", "Across weak bonds the value is the least sure: in three layered crystals, other random supercells moved it by 11 to 24%, and the ratio of the best direction to the worst by up to 37%.", "The strongest bonds set the cubic forces' share, which says little of a loosely held atom.", "The carriers' medians are weighted by the heat that each mode carries, and that of the free path needn't be the product of the other two. These medians follow whichever modes still carry the heat, so more scattering can raise them.", "The carriers' speed along a direction is only its part that way, and the figures that name no direction are of the mean.", "Branches are counted from the lowest at each wavevector.", "The phonons' mesh has 405 wavevectors, and a listed mode's share of the heat is that of all its equivalent wavevectors together. The modes nearest Γ also stand for the longer waves that the mesh misses, so their shares, and those of the lowest frequencies, depend on the mesh.", "Tunnelling between branches is in the conductivity, and is left out of the shares of the heat and of the medians. Tunnelling isn't calculated again for any figure in grains, with one isotope or without four-phonon scattering.", "The grains' walls are taken to scatter every phonon.", "Wavevectors q are in the reciprocal axes of the conventional cell.", "The remaining notes are on the crystal's structure and ground state.", "The gap in r²SCAN+rVV10 is typically 20 to 30% too narrow, by our tests."], "values": {"conductivity_W_per_m_K": 4.0, "conductivity_by_axis_W_per_m_K": {"a": 5.0, "b": 4.8, "c": 2.1}, "principal_conductivities_W_per_m_K": [1.5, 3.4, 7.0], "isotopically_pure_conductivity_W_per_m_K": 4.1, "conductivity_in_100_nm_grains_W_per_m_K": 2.8, "lattice_thermal_diffusivity_mm2_per_s": 2.3, "isochoric_heat_capacity_MJ_per_m3_K": 1.71, "heat_carriers": {"median_free_path_nm": 36, "median_speed_km_per_s": 1.8, "median_lifetime_ps": 18, "percent_of_heat_capacity_that_carries_half_the_heat": 1.7}, "heat_carriers_along_the_best_direction": {"median_speed_km_per_s": 1.6, "median_lifetime_ps": 16, "percent_of_heat_capacity_that_carries_half_the_heat": 1.5}, "heat_carriers_along_the_worst_direction": {"median_speed_km_per_s": 1.3, "median_lifetime_ps": 32, "percent_of_heat_capacity_that_carries_half_the_heat": 0.25}, "frequency_below_which_heat_is_carried_cm-1": {"50%": 44, "90%": 92}, "percent_of_heat_by_frequency_cm-1": {"0 to 20": 11, "20 to 40": 34, "40 to 60": 27, "60 to 80": 13, "80 to 100": 9, "100 to 120": 3, "over 120": 3}, "percent_of_heat_by_branch": {"1": 19, "2": 17, "3": 17, "4": 6, "5": 10, "6": 4, "7 to 48": 28}, "modes_that_carry_the_most_heat": [{"branch": 3, "at": "q = (1/9, −1/9, 0)", "equivalent_wavevectors": 2, "frequency_cm-1": 23, "speed_km_per_s": 2.9, "lifetime_ps": 91, "percent_of_heat": 2.0}, {"branch": 3, "at": "q = (0, 1/9, 0)", "equivalent_wavevectors": 2, "frequency_cm-1": 28, "speed_km_per_s": 4.2, "lifetime_ps": 38, "percent_of_heat": 1.8}, {"branch": 3, "at": "q = (1/9, 0, 0)", "equivalent_wavevectors": 2, "frequency_cm-1": 28, "speed_km_per_s": 4.2, "lifetime_ps": 36, "percent_of_heat": 1.7}, {"branch": 3, "at": "q = (1/9, 0, −1/5)", "equivalent_wavevectors": 2, "frequency_cm-1": 29, "speed_km_per_s": 4.0, "lifetime_ps": 38, "percent_of_heat": 1.6}, {"branch": 3, "at": "q = (0, 1/9, −1/5)", "equivalent_wavevectors": 2, "frequency_cm-1": 29, "speed_km_per_s": 3.9, "lifetime_ps": 35, "percent_of_heat": 1.4}, {"branch": 3, "at": "q = (0, 0, 1/5)", "equivalent_wavevectors": 2, "frequency_cm-1": 18, "speed_km_per_s": 2.9, "lifetime_ps": 61, "percent_of_heat": 1.3}, {"branch": 1, "at": "q = (1/9, 0, 0)", "equivalent_wavevectors": 2, "frequency_cm-1": 11, "speed_km_per_s": 2.3, "lifetime_ps": 82, "percent_of_heat": 1.2}, {"branch": 1, "at": "q = (0, 1/9, 0)", "equivalent_wavevectors": 2, "frequency_cm-1": 11, "speed_km_per_s": 2.1, "lifetime_ps": 79, "percent_of_heat": 1.0}], "heat_capacity_weighted_anharmonic_linewidth_percent_of_frequency": 0.95, "cubic_forces_at_classical_thermal_displacements_percent_of_harmonic": 19, "four_phonon_percent_of_heat_carrying_phonons_scattering": 9, "tunnelling_percent_of_conductivity": 3}, "structure": {"cell": {"a": 5.877, "b": 5.877, "c": 11.481, "alpha": 101.78, "beta": 102.24, "gamma": 100.62}, "sites": [["Ge", "2i", 0.1279, 0.2457, 0.1247], ["Ge", "2i", 0.2415, 0.6162, 0.6207], ["Ge", "2i", 0.244, 0.8698, 0.3799], ["Ge", "2i", 0.3624, 0.255, 0.8678], ["Se", "2i", 0.2074, 0.6968, 0.1511], ["Se", "2i", 0.2975, 0.8065, 0.8499], ["Se", "2i", 0.3034, 0.2988, 0.3547], ["S", "2i", 0.1889, 0.2113, 0.6501]], "relaxed_in": "r²SCAN+rVV10", "starting_structure": "an ordered model of a disordered alloy, made by putting other elements into a structure from the Materials Project or the Crystallography Open Database and relaxing it with the learned potential PET-OMat"}, "ground_state": {"method": "r²SCAN+rVV10", "program": "dft", "energy_above_hull_meV_per_atom": 31, "magnetic_order": "none"}, "notes_on_the_results": {"notes": ["The direction of the lowest principal value lies 2° from the normal to a and b.", "The conductivity would be 11% higher without four-phonon scattering, and 1% lower in the relaxation-time approximation.", "Our own correction for the longest sound waves, which phono3py's mesh samples poorly, gives 10% of the conductivity.", "A separate calculation of its harmonic spectrum, by frozen waves, found no imaginary mode at its own wavevectors."]}, "run_times": {"this_property": ["Drawing of randomly displaced supercells: 2 s on 4 vCPUs (Intel Xeon).", "r²SCAN+rVV10 single point, 146 runs: from 12 s (48 atoms, 2×2×2 k-mesh) to 90 s (80 atoms, 16 k-points) on 16 vCPUs, summing to 1.7 h.", "r²SCAN DFPT permittivity and Born charges with their ground state (16 atoms, 84 k-points, 216-point k-mesh for the density and further k-points of its own for the field's response): 14 s on one H100 GPU.", "phono3py and FourPhonon, phonon Boltzmann transport with three-phonon scattering and randomly sampled four-phonon processes, after a fit of force constants to given forces (16 atoms, 405 three-phonon q-points): 11 min on 16 vCPUs (Intel Xeon).", "Together these used 30 vCPU-hours and 14 s of an H100."]}}